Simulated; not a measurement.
{"formula": "SrLaZn10", "space_group": "Pmmm", "property": "Bader charges", "method": {"name": "r²SCAN, with Bader's analysis of the density", "program": "our DFT code", "known_error": "In our tests on over 100 crystals, our DFT code's and VASP's mean charges of an element differed by 0.01 e in the median, and by about 0.3 e at most, in perchlorates, where our DFT code's match a calculation with all the electrons."}, "notes": ["Sites are numbered by element in the order of the structure's list, and are given only where an element's atoms differ by 0.05 e or more.", "A Bader charge is not an oxidation state: in a salt it's usually smaller, and in an alloy it also counts how the atoms share the space.", "Our own script averages the atoms' charges, and gives any maximum of the density on a bond between two like atoms of a non-metal or metalloid to those atoms.", "Electrons between the atoms, as in an electride, count as an atom's unless the density has a maximum there."], "values": {"mean_charges_e": {"Sr": 1.31, "La": 1.4, "Zn": -0.27}, "charges_of_unlike_sites_e": {"Zn1": -0.3, "Zn2": -0.3, "Zn3": -0.22, "Zn4": -0.21, "Zn5": -0.31}, "mean_basin_volumes_Å3": {"Sr": 18.8, "La": 22.8, "Zn": 17.5}}, "structure": {"cell": {"a": 4.202, "b": 5.459, "c": 9.427}, "sites": [["Sr", "1a", 0, 0, 0], ["La", "1g", 0, 0.5, 0.5], ["Zn", "1d", 0.5, 0, 0.5], ["Zn", "1f", 0.5, 0.5, 0], ["Zn", "2q", 0, 0, 0.3311], ["Zn", "2r", 0, 0.5, 0.1643], ["Zn", "4v", 0.5, 0.2544, 0.2554]], "relaxed_in": "r²SCAN", "starting_structure": "a calculated one from the Alexandria database"}, "ground_state": {"method": "r²SCAN", "program": "our DFT code", "energy_above_hull_meV_per_atom": 10, "magnetic_order": "none"}, "run_times": {"this_property": ["Our DFT code, r²SCAN single point with Bader charges (12 atoms, 432 k-points): 14 s on 16 vCPUs (AMD EPYC)."]}}